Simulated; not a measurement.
{"formula": "Y3Fe5O12", "space_group": "Ia-3d", "property": "the elastic constants, and the bulk, shear and Young's moduli", "method": {"name": "small strains, starting from the crystal as relaxed in PBE+D3", "program": "our DFT code", "run_in": "PBE+D3", "as_run": ["Our DFT code strained the relaxed crystal, in PBE+D3."], "in_general": "The cell is strained slightly along each independent direction, its atoms are relaxed, and the elastic constants are read from the stresses, in the ground state's own method and magnetic order. The moduli are Hill's means for a dense polycrystal at 0 K. They say how a perfect crystal gives at first, and nothing of when it yields or breaks. Our DFT code, VASP or ABINIT gives the forces and stresses, and our own scripts fit the constants to them. Outside our DFT code they also relax the atoms, and they correct VASP's stress for its cutoff."}, "notes": ["Our DFT code strained the relaxed crystal, in PBE+D3."], "structure": {"cell": {"a": 12.343}, "sites": [["Y", "24c", 0.125, 0, 0.25], ["Fe", "16a", 0, 0, 0], ["Fe", "24d", 0.375, 0, 0.25], ["O", "96h", 0.0274, 0.0569, 0.6503]], "relaxed_in": "PBE+D3", "starting_structure": "a measured one from the Crystallography Open Database"}, "values": {"bulk_modulus_in_GPa": 152, "shear_modulus_in_GPa": 67, "Young's_modulus_in_GPa": 175}, "notes_on_the_results": {"notes": ["Elastic constants in GPa (atoms relaxed under strains of about 1%): C₁₁ = 241, C₁₂ = 107, C₄₄ = 66.8.", "A polycrystal, by Hill's mean: bulk modulus 152 GPa, shear modulus 67.0 GPa, Young's modulus 175 GPa, Poisson's ratio 0.31."]}, "run_times": {"this_calculation": ["Our DFT code, PBE+D3 relaxation in a fixed cell for the elastic constants, 3 runs (80 atoms, 4×4×4 k-mesh, spin-polarised): from 3.1 min (3 steps) to 14 min (5 steps) on 16 vCPUs (AMD EPYC), summing to 27 min."]}}